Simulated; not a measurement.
{"formula": "FrCuNpTe3", "space_group": "Cmcm", "property": "electric field gradients and quadrupole couplings", "method": {"name": "r²SCAN+rVV10", "program": "dft", "known_error": "In our tests on 74 crystals, none a known magnet or with a U, 83 quadrupole couplings lay typically 10% from the measured ones, but small ones can be far off, and in four salts with nearly degenerate d orbitals Fe's Mössbauer splittings were mostly 1.6 to 3 times too large."}, "notes": ["The gradients are for atoms at rest. Vzz is the tensor's principal value of largest size. A coupling is the size of eQVzz/h, for the isotope's tabulated quadrupole moment Q (Stone, IAEA, INDC(NDS)-0833, 2021). A site's number counts its element's sites in the structure's order.", "Spin–orbit coupling is left out, which can move the gradients at and beside Np and Te. In our tests it moved some heavy elements' by next to nothing, and Bi's in Bi₂Se₃ by over half.", "We haven't compared a gradient at Fr with measurement, so the known error doesn't cover it.", "The remaining notes are on the crystal's structure and ground state.", "Nearly all the compounds of Fr from which the hull is built are copies of like elements' compounds, so a missing competing phase is likelier than usual.", "A partly filled 5f shell has several states in r²SCAN, and a calculation can end in one that is up to 0.1 eV per atom above the lowest, with another gap and another ranking of the magnetic orders.", "The ground state's moments on neptunium are the spins alone, without the orbital moments that spin–orbit coupling brings. The real moments on neptunium, and their order, may be quite different, or they may vanish.", "With moments on an open 5f shell, the gap in r²SCAN+rVV10 was typically one to two thirds of HSE06's in our tests, both without spin–orbit coupling, which may narrow them.", "With spin–orbit coupling a gap in r²SCAN+rVV10 is usually too narrow, so it needn't be nearer the real one than the gap without.", "r²SCAN+rVV10 can choose the wrong magnetic order, or give one to a crystal that really has none."], "structure": {"cell": {"a": 4.358, "b": 17.076, "c": 11.416}, "sites": [["Fr", "4c", 0, 0.2584, 0.25], ["Cu", "4c", 0, 0.5336, 0.25], ["Np", "4a", 0, 0, 0], ["Te", "4c", 0, 0.944, 0.25], ["Te", "8f", 0, 0.381, 0.5606]], "relaxed_in": "r²SCAN+rVV10", "starting_structure": "a guess, made by putting other elements into another crystal's structure, with its cell estimated from like compounds, by learned potentials and a fit to DFT's volumes"}, "values": {"sites": {"Fr": {"Vzz_1e21_V_per_m2": 11.9, "asymmetry": 0.74}, "Cu": {"Vzz_1e21_V_per_m2": -0.67, "asymmetry": 0.02, "Vzz_axis": "along a", "isotope": "63Cu", "quadrupole_coupling_size_MHz": 3.54, "highest_NQR_line_MHz": 1.77}, "Np": {"Vzz_1e21_V_per_m2": null}, "Te1": {"Vzz_1e21_V_per_m2": 14.3, "asymmetry": 0.5}, "Te2": {"Vzz_1e21_V_per_m2": 14.0, "asymmetry": 0.14}}}, "ground_state": {"method": "r²SCAN+rVV10", "program": "dft", "energy_above_hull_meV_per_atom": 0, "magnetic_order": "antiferromagnetic"}, "notes_on_the_results": {"notes": ["In 10²¹ V/m², Vzz comes out as +4.28 (asymmetry 0.64) at Np. That isn't given as a value, since the f shell may be partly filled, and this calculation can't be relied on for which of its orbitals are filled.", "By Löwdin's projections, Cu's d orbitals hold 9.79 electrons, and dxy + dx²−y² − (dxz + dyz)/2 − dz² is −0.03, with z along the axis of Vzz. These counts move charge from anions to cations, so they compare only between sites with like neighbours, and to about 0.03 electron. A positive imbalance makes Vzz more positive, but uneven p orbitals, which aren't counted, often outweigh it.", "The gradients are those of the magnetic state, whose order, uneven filling of the orbitals or slight distortion can give a site a gradient or an asymmetry that the structure's symmetry forbids. Where it makes a site's atoms differ, the largest is given. Vzz runs from −0.67 to −0.44 at Cu. An NQR line leaves out the hyperfine field of that order, which would split it."]}, "run_times": {"this_property": ["r²SCAN+rVV10 single point with electric field gradients, with its SCF unconverged (48 atoms, 48 k-points, spin-polarised): 43 min on 32 vCPUs (Intel Xeon).", "r²SCAN+rVV10 single point with electric field gradients (48 atoms, 48 k-points, spin-polarised): 63 min on 32 vCPUs (Intel Xeon).", "r²SCAN+rVV10 single point, with its SCF unconverged (48 atoms, 48 k-points, spin-polarised): 44 min on 32 vCPUs (Intel Xeon).", "r²SCAN+rVV10 single point (48 atoms, 48 k-points, spin-polarised): 3.3 h on 32 vCPUs (Intel Xeon).", "Together these used 185 vCPU-hours."]}}